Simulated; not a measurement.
{"formula": "Ca2Sb2S5", "space_group": "P2_1/c", "property": "point defect", "of": {"defect": "Sn on Sb's site", "site": ["Sb", "4e", 0.124, 0.7421, 0.5721]}, "method": {"name": "r²SCAN+rVV10 supercell at one k-point, searched from several starting structures in PBEsol, corrected for its size, and set against HSE06's band edges", "program": "VASP 6.6.1, with our DFT code for the band edges and the permittivity, and pydefect 0.10.1 for the correction", "known_error": "Twenty donors' levels were 0.15 eV from measured ones on average, but the seven deeper than 0.1 eV were 0.4 off and the worst 1.4, and localised holes were up to 0.8 eV too deep; formation energies were 0.5 eV off for Schottky and Frenkel pairs, nearly all in halides, and a like calculation of neutral oxygen vacancies was 0.8 eV off."}, "notes": ["The remaining notes are on the crystal's structure and ground state.", "The gap in r²SCAN+rVV10 is typically 20 to 30% too narrow, by our tests."], "caution": "Some of these results are doubtful; see the notes after them.", "values": {"host_band_gap_eV": 2.14, "stable_charges": [1, 0, -1], "transition_levels": [{"charges": "+1/0", "above_valence_band_eV": null, "below_conduction_band_eV": null}, {"charges": "0/-1", "above_valence_band_eV": 0.68, "below_conduction_band_eV": 1.46, "kind": "hole localised at the defect"}], "formation_energy_with_fermi_level_at_valence_band_top_eV": {"+1": 0.54, "0": 0.73, "-1": 1.41}, "formation_energy_with_fermi_level_in_mid_gap_eV": 0.34, "growth_for_these_energies": {"favours_the_defect": "most", "chemical_potentials_from_elements_at_0_K_eV": {"Sn": -0.52, "Sb": -0.01}, "in_equilibrium_with": ["solid Sb₂S₃ from the Materials Project", "solid Sn₂S₃ from the Materials Project"]}, "unpaired_electrons": {"+1": 0, "0": 1, "-1": 0}}, "structure": {"cell": {"a": 15.04, "b": 5.689, "c": 11.33, "beta": 111.17}, "sites": [["Ca", "4e", 0.1059, 0.2211, 0.3068], ["Ca", "4e", 0.3342, 0.231, 0.1672], ["Sb", "4e", 0.124, 0.7421, 0.5721], ["Sb", "4e", 0.3846, 0.6596, 0.9467], ["S", "4e", 0.0976, 0.7225, 0.2754], ["S", "4e", 0.1209, 0.191, 0.0633], ["S", "4e", 0.2983, 0.7309, 0.1581], ["S", "4e", 0.3044, 0.2206, 0.4033], ["S", "4e", 0.4998, 0.0111, 0.6534]], "relaxed_in": "r²SCAN+rVV10", "starting_structure": "a measured one from the Crystallography Open Database"}, "ground_state": {"method": "r²SCAN+rVV10", "program": "our DFT code", "energy_above_hull_meV_per_atom": 1, "magnetic_order": "none"}, "notes_on_the_results": {"notes": ["Charges from +1 to −1 were calculated, in a supercell of 72 atoms whose images lie 11.4 Å apart. There, at one mean-value k-point, away from Γ, VASP relaxed ten defect structures with PBEsol, and then, with r²SCAN+rVV10, the best at each charge that the defect held. A relaxation stops, often at its first step in the second functional, once it is predicted to gain under 4 meV more in the first or 8 meV in the second, and that gain is counted. One that runs out of steps may have up to 50 meV left. The size correction (after Kumagai and Oba) uses a static permittivity of 12.1 to 19.0 by axis. Of two sites it is on the one that is lowest at a charge of −1, by 0.12 eV in PBEsol. Its other charges were started only there, and on another site its levels may differ.", "Aligned by the mean electrostatic potential, HSE06's valence-band top lies 0.21 eV below r²SCAN+rVV10's, and its conduction-band bottom 0.21 eV above r²SCAN+rVV10's, whose gap is 1.72 eV with the supercell's settings. These values leave out spin–orbit coupling, which narrows the ground state's gap by 0.05 eV. Unless it is said below, a deep level stays put while those edges move, so its depth changes by that edge's shift.", "The level (+1/0) isn't settled, since if the localised hole comes out too deep, it comes out too near the valence band. The crossing (+1/−1) doesn't depend on that, and lies 0.44 eV above the valence-band top. At the level (0/−1) the hole is localised on a single Sn (one with 3 S neighbours). Its energy is taken from the orbital that it empties, in the distorted cell with that orbital filled, since r²SCAN would spread it out, and moves with the valence-band top from r²SCAN to HSE06. In our tests holes that spread this far over their neighbours came out 0.2 to 0.3 eV too deep in a cell of the usual size.", "At a charge of −1, it has 3 S at 2.56 to 2.62 Å, where Sb had 3 S at 2.45 to 2.48 Å. At a charge of +1, it has 5 S at 2.43 to 2.91 Å, where Sb had 3 S at 2.45 to 2.48 Å, and lies 0.3 Å off the site. At a charge of 0 the defect has the localised hole. 38% of its orbital is on one Sn, with 27% in all on three S nearby. The Sn's 3 bonds to S, of 2.56 to 2.62 Å, shorten by 0.12 Å. The Sn moves 0.21 Å relative to those neighbours.", "The following capture's numbers are only for information, and aren't settled, since the carrier is loosely trapped, and in GaN such a one's emission came out 0.8 eV too low. At a charge of 0 the defect can capture an electron from the conduction-band bottom, which frees 1.46 eV. The atoms then move, by 3.0 amu^½ Å in mass-weighted distance, and give 0.40 eV to phonons, so the emission peaks at 1.06 eV. Of that relaxation, 0.12 eV is the correction for the cell's size, mostly for the ions' polarisation beyond it. The motion and its forces are only those within the cell. By the forces that set off that motion, the phonons' mean energy is 28 meV, and so the Huang–Rhys factor is 14. That makes the band 0.25 eV wide at half its height in the cold, and 0.35 eV at 300 K. The two states' parabolas cross 0.71 eV up, which is the classical barrier to capture without light. Any error in HSE06's gap passes into these energies.", "These numbers aren't settled, and are only for information. Counted from the valence-band top, the runs put the level (+1/0) at 0.19 eV.", "With the Fermi level less than 0.73 eV below the conduction-band bottom its energy is below zero, so it would form until it had pushed the Fermi level back.", "The charge 0 is stable by only 0.25 eV, which is within this method's error, so it may not be stable at all. Only the nearest neighbours are listed, so longer bonds may be left out."]}, "run_times": {"this_property": ["Our DFT code, r²SCAN single point (36 atoms, 12 k-points): 28 s on 4 vCPUs (AMD EPYC).", "Our DFT code, r²SCAN single point (36 atoms, 48 k-points): 23 s on 16 vCPUs (AMD EPYC).", "Our DFT code, r²SCAN single point with band energies, 6 runs (36 atoms, 12 k-points): from 13 s (bands at 10 k-points) to 52 s (bands at 60 k-points) on 16 vCPUs (AMD EPYC), summing to 2.6 min.", "Our DFT code, HSE06 single point with band energies (36 atoms, 12 k-points, bands at 2 k-points): 3.6 min on 32 vCPUs (Intel Xeon).", "Our DFT code, r²SCAN single point with band energies (36 atoms, 30 k-points, bands at 4 k-points): 25 s on 16 vCPUs (Intel Xeon).", "Our DFT code, r²SCAN DFPT Γ-point phonons, permittivity and Born charges with their ground state (36 atoms, 18 k-points): 92 min on 16 vCPUs (Intel Xeon).", "pydefect, finite-size charge corrections, 16 runs: 2 to 5 s each on 4 vCPUs (AMD EPYC), summing to 47 s.", "Its runs, timed or not, include those on the perfect crystal, and any on an element, but not those behind its hull of competing phases."]}}